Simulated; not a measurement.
{"formula": "ZrTaMn4", "space_group": "R3m", "property": "magnetic moments under pressure", "method": {"name": "r²SCAN, from cells of slightly less and more volume with the shape and atoms relaxed, at 0 K", "program": "dft", "known_error": "In our tests of r²SCAN on three strongly magnetic metals, the net moment's fall with pressure was within 12% of the measured one in two of them, but three times too small in YFe₂, and in 29 crystals whose d ln m/d ln V was 1 or more, another meta-GGA found no magnetic order in half, and typically differed by a factor of two in the rest."}, "notes": ["r²SCAN can give V, Cr or Mn moments that are too large, or that the real metal lacks, and may then make it far too soft. In one test, on ten metals in which a third or more of the atoms were of those elements and had at least 1 μB, three bulk moduli were 24 to 43% below the measured ones, and the rest within 18%.", "The values leave out spin–orbit coupling.", "The remaining notes are on the crystal's structure and ground state.", "r²SCAN can give a metal moments that are too large, or that the real one lacks, and can choose the wrong order.", "r²SCAN's large moments on Mn made several metals' volumes over 5% too large in our tests."], "values": {"log_moment_slope_with_log_volume": 1.94, "hydrostatic_bulk_modulus_GPa": 81.4}, "structure": {"cell": {"a": 5.161, "c": 12.023}, "sites": [["Zr", "3a", 0, 0, 0], ["Ta", "3a", 0, 0, 0.2536], ["Mn", "3a", 0, 0, 0.6268], ["Mn", "9b", 0.1662, 0.8338, 0.4605]], "relaxed_in": "r²SCAN", "starting_structure": "a calculated one from the Alexandria database"}, "ground_state": {"method": "r²SCAN", "program": "dft", "energy_above_hull_meV_per_atom": 68, "magnetic_order": "ferrimagnetic"}, "notes_on_the_results": {"notes": ["With 2% less and more volume (steps of 0.02 in ln V), and the shape and atoms relaxed, in the same magnetic order, the pressure changes by +1.53 and −1.73 GPa, which is a bulk modulus of 81.4 GPa. Each 1% of volume changes a by 0.35% and c by 0.31%.", "The integral of the spin density's size, which is 2.41 μB per atom, changes by −4.28% when squeezed and by +3.49% when stretched, so d ln m/d ln V is 1.94. The net moment changes by −0.081 and +0.054 μB per formula unit.", "The remaining notes are on the crystal's structure and ground state.", "The crystal's relaxation began in space group F-43m with 6 atoms in the primitive cell, and didn't keep that symmetry."]}, "run_times": {"this_property": ["r²SCAN relaxation in a fixed cell, 7 runs (6 atoms, 1,024 k-points, spin-polarised): from 12 s (1 step) to 25 s (4 steps) on 16 vCPUs (AMD EPYC), summing to 2.1 min."]}}